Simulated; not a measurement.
{"formula": "GaAlSb2", "space_group": "R3m", "property": "point defect", "of": {"defect": "Sb on Al's site"}, "method": {"name": "r²SCAN+rVV10 supercell at one k-point, searched from several starting structures in PBEsol, corrected for its size, and set against HSE06's band edges", "program": "VASP 6.6.1, with our DFT code for the band edges and the permittivity, and pydefect 0.10.1 for the correction", "known_error": "This sort of defect wasn't checked systematically, but donors' levels deeper than 0.1 eV were 0.4 eV from measured ones on average, and anion vacancies' 0.6 eV; formation energies were 0.5 eV off for Schottky and Frenkel pairs, nearly all in halides, and a like calculation of neutral oxygen vacancies was 0.8 eV off."}, "notes": ["Charges from +2 to −2 were calculated, in a supercell of 48 atoms whose images lie 11.5 Å apart. There, at one mean-value k-point, away from Γ, VASP relaxed 17 defect structures with PBEsol, and then, with r²SCAN+rVV10, the best at each charge that the defect held. A relaxation stops, often at its first step in the second functional, once it is predicted to gain under 4 meV more in the first or 8 meV in the second, and that gain is counted. One that runs out of steps may have up to 50 meV left. The size correction (after Kumagai and Oba) uses a static permittivity of 13.6 to 13.8 by axis.", "Only the nearest neighbours are listed, so longer bonds may be left out.", "The remaining notes are on the crystal's structure and ground state.", "Without spin–orbit coupling, a narrow gap in r²SCAN+rVV10 of a compound of Sb, Te, Hg or Tl can be too wide as well as too narrow.", "With spin–orbit coupling a gap in r²SCAN+rVV10 is usually too narrow, so it needn't be nearer the real one than the gap without."], "structure": {"cell": {"a": 4.338, "c": 21.234}, "sites": [["Ga", "3a", 0, 0, 0], ["Al", "3a", 0, 0, 0.4997], ["Sb", "3a", 0, 0, 0.1246], ["Sb", "3a", 0, 0, 0.6253]], "relaxed_in": "r²SCAN+rVV10", "starting_structure": "a calculated one from the Materials Project"}, "values": {"host_band_gap_eV": 1.05, "stable_charges": [2, 1, 0], "transition_levels": [{"charges": "+2/+1", "above_valence_band_eV": 0.46, "below_conduction_band_eV": 0.59}, {"charges": "+1/0", "above_valence_band_eV": 0.86, "below_conduction_band_eV": 0.18}], "formation_energy_with_fermi_level_at_valence_band_top_eV": {"+2": 0.56, "+1": 1.02, "0": 1.89, "-1": 3.18, "-2": 4.44}, "formation_energy_with_fermi_level_in_mid_gap_eV": 1.55, "growth_for_these_energies": {"favours_the_defect": "most", "chemical_potentials_from_elements_at_0_K_eV": {"Sb": 0.0, "Al": -0.47}, "in_equilibrium_with": ["elemental Sb", "solid GaSb from the Materials Project"]}, "opposite_growth": {"chemical_potentials_from_elements_at_0_K_eV": {"Sb": -0.41, "Al": -0.06}, "in_equilibrium_with": ["elemental Ga", "solid AlSb from the Materials Project"], "adds_to_formation_energy_eV": 0.83}, "unpaired_electrons": {"+2": 0, "+1": 1, "0": 0}, "capture_of_a_carrier": {"charge_before": 2, "captures": "electron", "zero_phonon_line_eV": 0.59, "relaxation_energy_eV": 0.12, "mean_phonon_energy_meV": 21, "huang_rhys_factor": 5.8, "classical_barrier_to_nonradiative_capture_eV": 0.46, "emission_peak_if_radiative_eV": 0.47, "emission_width_at_300_K_eV": 0.19}}, "ground_state": {"method": "r²SCAN+rVV10", "program": "our DFT code", "energy_above_hull_meV_per_atom": 3, "magnetic_order": "none"}, "notes_on_the_results": {"notes": ["Aligned by the mean electrostatic potential, HSE06's valence-band top lies 0.17 eV below r²SCAN+rVV10's, and its conduction-band bottom 0.19 eV above r²SCAN+rVV10's, whose gap is 0.68 eV with the supercell's settings. These values leave out spin–orbit coupling, which narrows the ground state's gap by 0.21 eV. Unless it is said below, a deep level stays put while those edges move, so its depth changes by that edge's shift.", "No negative state was found to be stable in the gap (though the crossing (0/−1) lies only 0.24 eV inside the conduction band).", "At a charge of +2, it has 4 Sb at 2.84 Å, where Al had 4 Sb at 2.66 Å. At a charge of +1, with one unpaired electron and 82% of the atoms' spin on five Sb, it has 4 Sb at 2.88 to 2.91 Å, where Al had 4 Sb at 2.66 Å. At a charge of 0, it has 3 Sb at 2.82 Å, 2 Al at 3.27 to 3.30 Å and 1 Ga at 3.35 Å, where Al had 4 Sb at 2.66 Å (of which 1 Sb is now 3.80 Å away), and lies 1.6 Å off the site.", "At a charge of −2 it or the atoms near it can rearrange, but the best such structure that was found misses being stable by 0.46 eV where it comes nearest: it has 1 Ga at 2.65 Å and 2 Sb at 2.88 Å, where Al had 4 Sb at 2.66 Å (of which 2 Sb are now 3.26 to 3.30 Å away), and lies 0.7 Å off the site, and one Sb atom has moved 1.2 Å away from the defect's site.", "These energies put the crystal 3 meV per atom above its competing phases of other formulas, which is within the functional's error, so it is taken as level with them, which narrows the chemical potentials' range or fixes them.", "At a charge of +2 the defect can capture an electron from the conduction-band bottom, which frees 0.59 eV. The atoms then move, by 2.8 amu^½ Å in mass-weighted distance, and give 0.12 eV to phonons, so the emission peaks at 0.47 eV. By the forces that set off that motion, the phonons' mean energy is 21 meV, and so the Huang–Rhys factor is 5.8. That makes the band 0.12 eV wide at half its height in the cold, and 0.19 eV at 300 K. The two states' parabolas cross 0.46 eV up, which is the classical barrier to capture without light. Any error in HSE06's gap passes into these energies. Stiff modes rule the phonons' mean energy, so the Huang–Rhys factor is a lower bound. In our tests in GaN, this method's emission peaks were 0.15 to 0.9 eV too low."]}, "run_times": {"this_property": ["Our DFT code, r²SCAN single point, 2 runs (4 atoms): 5 s (108 k-points) and 8 s (392 k-points) on 4 vCPUs (AMD EPYC).", "Our DFT code, r²SCAN single point with band energies, 4 runs (4 atoms, 196 k-points): from 6 s (bands at 4 k-points) to 12 s (bands at 98 k-points) on 4 vCPUs, summing to 32 s.", "Our DFT code, HSE06 single point with band energies (4 atoms, 108 k-points, bands at 1 k-point): 20 s on 16 vCPUs (AMD EPYC).", "Our DFT code, r²SCAN DFPT Γ-point phonons, permittivity and Born charges with their ground state (4 atoms, 392 k-points, further k-points of its own for the field's response): 2.6 min on 4 vCPUs (Intel Xeon 6975P-C).", "pydefect, finite-size charge corrections, 20 runs: 2 s each on 4 vCPUs (Intel Xeon), summing to 40 s.", "Its runs, timed or not, include those on the perfect crystal, and any on an element, but not those behind its hull of competing phases."]}}